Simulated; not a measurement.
{"formula": "SrCu3Si", "space_group": "P4/nmm", "property": "orbital make-up of the electronic states", "method": {"name": "r²SCAN, with Löwdin's projections of the states", "program": "our DFT code", "known_error": "In our tests on 61 crystals, our DFT code and VASP agreed within 0.05 eV on a centre and 1 point on a share nine times in ten, but another choice of orbitals often changes a share by 10 to 60% of itself, and typically moves a centre by 0.1 eV, or by 0.3 for an early metal's d and 0.7 for a metal's p."}, "notes": ["Our DFT code projects the states on free atoms' orbitals, made orthogonal by Löwdin's method, and our own script averages over energy, so counts and shares are approximate.", "A shell's centre is the mean energy of the middle 80% of its filled states, over all its element's atoms, and its marks are the means around their 10% and 90% points. Its count includes its share of the bonds, so a formally empty shell has one too.", "Energies are from the Fermi level, and states are counted down to −12 eV, or −17 for Si 3p. A shell may have gaps between its marks, so its centre is a mean and needn't be a level. Weight in a distant band can pull a mark far out, and the centre too.", "Densities of states are of both spins, and are converged to about 5%, except beside narrow peaks and in dips. Those at the Fermi level are averaged over about 0.1 eV, so beside a steep edge they take in its tail.", "The empty d shell of Sr is projected on for the shares, and not for the counts.", "The d shell of Sr is wide enough to take in part of the neighbours' states, so its weight at the Fermi level can be too high."], "caution": "Some of these results are doubtful; see the notes after them.", "values": {"filled_shells": {"Cu 3d": {"electrons_per_atom": 9.8, "centre_eV": -3.32, "lower_mark_eV": -4.3, "upper_mark_eV": -2.4}, "Si 3p": {"electrons_per_atom": 3.7, "centre_eV": -3.36, "lower_mark_eV": -5.6, "upper_mark_eV": -1.1}}, "states_at_the_fermi_level_per_eV_per_atom": 0.49, "mean_states_per_eV_per_atom_in_ranges_from_the_fermi_level": {"−1.5 to 0 eV": 0.33, "−0.3 to 0 eV": 0.41, "0 to 0.3 eV": 0.55, "0 to 1.5 eV": 0.41}, "shares_at_the_fermi_level_percent": {"Sr 4d": 34, "Si 3p": 12, "Cu 3d": 8, "the rest": 46}, "states_at_the_fermi_level_per_eV_per_atom_of_its_element": {"Sr 4d": 0.83, "Cu 3d": 0.067, "Si 3p": 0.3}}, "structure": {"origin_choice": 2, "cell": {"a": 5.948, "c": 4.95}, "sites": [["Sr", "2a", 0.75, 0.25, 0], ["Cu", "2c", 0.25, 0.25, 0.2185], ["Cu", "4e", 0, 0, 0.5], ["Si", "2c", 0.25, 0.25, 0.7263]], "relaxed_in": "r²SCAN", "starting_structure": "a calculated one, made by putting other elements into a structure from the Materials Project or the Crystallography Open Database and relaxing it with the learned potential PET-OMat"}, "ground_state": {"method": "r²SCAN", "program": "our DFT code", "energy_above_hull_meV_per_atom": 57, "magnetic_order": "none"}, "notes_on_the_results": {"notes": ["Within 1.5 eV of the Fermi level the density of states, per eV and atom and averaged over about 0.1 eV, is highest (0.65) at −1.45 eV. Within 1.5 eV of the Fermi level it is lowest (0.077) at −0.65 eV.", "The rest of the states lies in shells that aren't named, such as most elements' outer s, or in no orbital, as between the atoms. At the Fermi level it is so large that the named shells are a poor description. Most metals' empty p shells aren't projected on, so their neighbours' counts and shares take in part of that weight."]}, "run_times": {"this_property": ["Our DFT code, r²SCAN single point with density of states, 2 runs (10 atoms, 252 k-points, 1,573-point k-mesh for the density of states): 16 to 17 s each on 16 vCPUs (AMD EPYC).", "Of these, the runs added for the analysis of the shells (methods run: r²SCAN) used 4.5 vCPU-minutes.", "Of these, the runs added for the analysis of the Fermi level (methods run: r²SCAN) used 4.3 vCPU-minutes.", "A calculation may also rest on runs that weren't added for it."]}}